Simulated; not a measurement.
{"material": "amorphous Ge₂₄Te₇₆", "nominal_atomic_percent": {"Ge": 24.0, "Te": 76.0}, "how_its_cells_were_made": "A learned potential (a NEP) cooled 6 melts of about 100 atoms (starting temperature 1200 K) at 0.7 K/ps, under 0.3 GPa, and another, PET-MAD, annealed them. VASP, in r²SCAN+rVV10 without spin, then relaxed each glass's atoms and volume at 0 K. The melts were cooled under a load, which was chosen to bring six trial glasses near their measured densities. So fast a quench leaves more disorder than a real glass has, and the composition may really crystallise or unmix.", "cell": "Number 4 of 6. One cell's values scatter about the glass's.", "atoms_in_the_cell": {"Ge": 24, "Te": 76}, "structure": {"method": "A learned potential's quench, last relaxed in r²SCAN+rVV10 by our DFT code.", "cubic_cell_side_angstrom": 15.312, "positions_angstrom": {"Ge": [[9.49, 5.35, 2.65], [7.23, 11.01, 3.98], [1.48, 4.68, 11.9], [7.79, 3.26, 7.45], [7.47, 14.76, 8.05], [9.06, 8.77, 6.05], [14.25, 13.37, 4.59], [6.98, 14.2, 13.31], [5.21, 9.99, 7.01], [4.36, 14.34, 0.87], [1.43, 3.72, 5.09], [6.82, 10.94, 0.43], [13.46, 5.0, 6.58], [12.71, 10.35, 8.58], [13.83, 1.09, 15.04], [1.0, 10.49, 13.62], [8.96, 2.24, 13.59], [11.52, 4.94, 13.68], [3.21, 7.38, 14.08], [11.9, 7.87, 14.99], [3.17, 13.85, 12.44], [13.15, 11.49, 0.62], [3.56, 13.09, 8.57], [14.2, 0.48, 4.01]], "Te": [[11.88, 1.58, 4.57], [7.63, 8.67, 10.64], [11.98, 13.61, 1.68], [1.71, 13.98, 10.26], [6.4, 4.58, 11.34], [8.02, 1.61, 9.44], [11.7, 12.56, 7.57], [5.63, 8.07, 13.53], [14.4, 10.11, 2.48], [0.03, 1.57, 12.94], [2.84, 6.84, 3.08], [10.35, 9.82, 11.1], [12.6, 7.46, 2.16], [6.66, 8.32, 0.77], [7.81, 2.09, 5.11], [5.53, 4.69, 7.89], [8.16, 12.76, 9.63], [0.82, 1.22, 5.56], [0.66, 4.96, 7.28], [6.94, 8.4, 4.19], [3.63, 5.06, 15.21], [3.23, 8.16, 7.29], [2.5, 7.08, 11.57], [13.51, 0.5, 11.09], [6.77, 15.21, 0.35], [15.29, 9.25, 11.46], [3.34, 2.85, 11.37], [9.72, 6.42, 14.8], [11.87, 12.45, 4.27], [14.45, 4.65, 10.65], [7.42, 5.23, 4.49], [5.1, 11.21, 9.48], [7.25, 11.6, 13.26], [1.09, 4.26, 14.49], [8.68, 6.09, 11.14], [7.03, 8.15, 7.93], [5.04, 14.67, 7.1], [12.72, 7.5, 6.05], [13.31, 6.7, 13.03], [0.72, 12.36, 2.99], [14.76, 2.27, 9.23], [4.78, 12.04, 3.94], [3.62, 2.4, 2.37], [2.2, 8.85, 4.85], [5.31, 14.96, 11.49], [3.49, 11.33, 13.17], [10.74, 13.93, 9.75], [11.2, 10.32, 14.65], [8.6, 11.46, 6.07], [14.45, 9.58, 6.8], [9.91, 8.07, 2.94], [14.76, 12.55, 14.14], [8.91, 14.87, 5.9], [10.56, 3.38, 11.85], [9.61, 5.21, 7.43], [8.53, 12.01, 1.99], [11.07, 8.35, 8.75], [2.44, 15.21, 14.6], [2.29, 12.45, 6.38], [13.18, 11.12, 11.08], [9.94, 2.11, 0.76], [6.69, 3.52, 13.9], [11.86, 3.75, 8.27], [0.13, 1.21, 1.8], [4.25, 11.67, 1.17], [6.91, 4.97, 1.76], [14.92, 12.94, 7.16], [1.48, 8.73, 0.2], [3.73, 2.73, 8.65], [12.85, 4.11, 4.16], [9.2, 15.17, 12.47], [4.04, 3.49, 4.87], [12.37, 3.33, 0.41], [0.6, 5.23, 3.08], [4.21, 15.1, 3.34], [12.15, 14.74, 14.11]]}}, "density": {"method": "The volume that VASP's r²SCAN+rVV10 gave after the learned potential's quench.", "known_error": "It was about 4% under the measured density in 32 chalcogenide glasses and films.", "g_per_cm3": 5.29}, "thermal_conductivity": {"method": "Calculated by the harmonic theory of Allen and Feldman, in r²SCAN+rVV10 without spin, by our plane-wave PAW DFT code. That relaxed the cell's atoms again at its volume, to 0.003 eV/Å, and found its force constants by perturbation theory, at 300 eV and Γ. They were interpolated to 4×4×4 wavevectors. The long-ranged forces of the Born charges are left out in this cell, and the levels there are smeared by 0.05 eV. A mode's diffusivity sums its couplings to the others by the heat flux, and we gave that sum's delta function a Gaussian's standard deviation of 0.27 meV, which is four spacings of the lower half of the modes. The modes have Bose–Einstein statistics, and the structure is frozen at every temperature. Anharmonicity, the long free paths of sound waves, any electrons' heat and a film's interfaces are left out.", "known_error": "It usually reads low, and it failed its check on changes. For about 35 chalcogenide glasses and films at room temperature, it gave a median of about 0.75 of the measured value, and 0.6 to 1.15 for eight in ten. Most bulk selenides read about 0.7, as did Ge₂Sb₂Te₅, the best-measured film, while one laboratory's films and two Te-rich glasses mostly read high. It followed the changes among bulk Ge–Ga–Se glasses, but among like tellurides it did worse than assuming none. Other temperatures are unchecked, and many such glasses soften or crystallise below 600 K.", "at_300_k_w_per_m_k": 0.127, "along_x_y_and_z_at_300_k_w_per_m_k": [0.122, 0.134, 0.125], "by_temperature_w_per_m_k": {"100 K": 0.12, "150 K": 0.124, "200 K": 0.126, "250 K": 0.126, "300 K": 0.127, "400 K": 0.127, "500 K": 0.128, "600 K": 0.128}, "notes_on_the_results": {"cautions": ["Its response to a field was very uneven, or off by over 10% by the program's estimate, so it was run again without the field."]}}, "run_times": ["r²SCAN+rVV10 relaxation, perturbation theory with a field and Allen–Feldman sums in our DFT code (100 atoms): 2,946 s on 16 vCPUs (AMD EPYC).", "r²SCAN+rVV10 relaxation, perturbation theory and Allen–Feldman sums in our DFT code (100 atoms): 3,569 s on 16 vCPUs (AMD EPYC)."]}